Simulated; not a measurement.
{"formula": "SrCoF5", "space_group": "C2/c", "property": "refractive index and optical absorption", "method": {"name": "r²SCAN+U by independent particles, moved to HSE06's gap, without excitons, local fields, phonons or spin–orbit coupling", "program": "dft", "known_error": "We have no test on magnets, and in our tests on 54 other crystals with direct gaps over 1.2 eV, it missed the refractive index measured below the gap by 3% on average."}, "notes": ["In a magnet one shift for all transitions is crude, and those within an ion's own shell, which colour many such crystals, are missing.", "The onsets share the error of HSE06's gap. In our tests on 44 magnetic insulators of 3d metals, HSE06 missed the measured gap, mostly an edge of absorption, by 0.7 eV on average, and was usually too wide.", "Coordinates of k are in the reciprocal axes of the conventional cell.", "The remaining notes are on the crystal's structure and ground state.", "In our tests on five chlorides and bromides, the gap in r²SCAN with a U was up to 1.5 eV too narrow. We have tested no fluoride, whose gap may be several eV too narrow.", "r²SCAN+U can choose the wrong magnetic order, or give one to a crystal that really has none."], "caution": "The crystal's structure or ground state is in some doubt; see the notes after the results.", "structure": {"cell": {"a": 9.311, "b": 6.69, "c": 7.828, "beta": 114.82}, "sites": [["Sr", "4e", 0, 0.4514, 0.25], ["Co", "4a", 0, 0, 0], ["F", "4e", 0, 0.0664, 0.25], ["F", "8f", 0.0124, 0.2887, 0.9728], ["F", "8f", 0.2151, 0.0189, 0.6098]], "relaxed_in": "r²SCAN+U (U = 2.3 eV on Co)", "starting_structure": "a calculated one from the Alexandria database"}, "values": {"refractive_index_at_long_wavelengths": 1.49, "electronic_permittivity": 2.21, "refractive_index_at_589_nm": 1.51, "refractive_index_at_589_nm_by_polarisation": {"along b": 1.47, "along c": 1.47, "perpendicular to the bc plane": 1.57}, "birefringence_at_long_wavelengths": 0.089, "birefringence_at_589_nm": 0.103, "abbe_number": 36, "onset_of_direct_absorption_at_1_per_μm_eV": 4.94, "onset_above_band_gap_eV": 0.57, "onset_of_direct_absorption_at_10_per_μm_eV": 5.45, "direct_absorption_at_589_nm_per_μm": 0, "efficiency_of_an_ideal_solar_cell_0.5_μm_thick_by_direct_absorption_percent": 0.0}, "ground_state": {"method": "r²SCAN+U", "program": "dft", "energy_above_hull_meV_per_atom": 0, "magnetic_order": "antiferromagnetic"}, "notes_on_the_results": {"notes": ["Every transition is moved up by 1.68 eV, which makes the least direct gap 4.37 eV, as in HSE06. That is also its band gap.", "The transition across r²SCAN+U's least direct gap, at the zone-boundary point k = (0.5, 0.5, −0.5), is forbidden or nearly so: its Kane energy 2|p|²/m is under 0.01 eV. No transition at that point up to 3.0 eV higher has a mean Kane energy of 1 eV.", "Direct absorption that is under 1 per μm, but can still matter in a thick piece, begins at the least direct gap of 4.37 eV.", "Some polarisation reaches 1 per μm at 4.92 eV, and at 5.26 eV all of them do, a spread of 0.34 eV. The first polarisation lies nearly perpendicular to the bc plane and the last along b, 90° apart.", "Up to 11 eV, the mean ε₂, smoothed, has 5 peaks, of which the lowest in energy and the most prominent are 2.6 at 5.6 eV, 1.1 at 7.0 eV, 2.5 at 8.0 eV and 0.95 at 9.0 eV.", "The remaining notes are on the crystal's structure and ground state.", "Learned potentials relaxed some other structures of this formula and put them higher, and DFT didn't calculate them, so one may still be lower."]}, "run_times": {"this_property": ["HSE06 single point with band energies (14 atoms, 45 k-points, bands at 6 k-points, spin-polarised): 45 s on 16 vCPUs (AMD EPYC).", "r²SCAN+U single point with independent-particle optics, 2 runs (14 atoms, 192 k-points, spin-polarised): 63 s (1 k-point for the optics, 44 empty bands) and 13 min (66 empty bands) on 16 vCPUs (AMD EPYC).", "Together these used 4.0 vCPU-hours."]}}